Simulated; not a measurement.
{"formula": "CsPrZnTe3", "space_group": "Cmcm", "property": "Bader charges", "method": {"name": "r²SCAN+rVV10, with Bader's analysis of the density", "program": "our DFT code", "known_error": "In our tests on ten compounds of lanthanides with 4f in the core, our DFT code's charge on the lanthanide was 0.03 to 0.08 e higher than VASP's, and no other element's differed by more."}, "notes": ["A Bader charge is not an oxidation state: in a salt it's usually smaller, and in an alloy it also counts how the atoms share the space.", "Our own script averages the atoms' charges, and gives any maximum of the density on a bond between two like atoms of a non-metal or metalloid to those atoms.", "The values leave out spin–orbit coupling.", "The remaining notes are on the crystal's structure and ground state.", "Pr is calculated as trivalent, with its 4f electrons held in the core, so their moment and levels are left out. Its PAW file is pslibrary's, regenerated with an added f projector that was set by agreement with VASP.", "The gap in r²SCAN+rVV10 is typically 20 to 30% too narrow, by our tests.", "With spin–orbit coupling a gap in r²SCAN+rVV10 is usually too narrow, so it needn't be nearer the real one than the gap without.", "The ground state's values with spin–orbit coupling are our DFT code's without it, plus the changes that VASP finds in r²SCAN, since our DFT code can't add it with our PAW files that hold 4f electrons in the core."], "caution": "The crystal's structure or ground state is in some doubt; see the notes after the results.", "values": {"mean_charges_e": {"Cs": 0.79, "Pr": 1.78, "Zn": 0.53, "Te": -1.03}, "mean_basin_volumes_Å3": {"Cs": 39.6, "Pr": 21.7, "Zn": 17.1, "Te": 48.9}}, "structure": {"cell": {"a": 4.498, "b": 16.671, "c": 12.006}, "sites": [["Cs", "4c", 0, 0.2576, 0.25], ["Pr", "4a", 0, 0, 0], ["Zn", "4c", 0, 0.5409, 0.25], ["Te", "4c", 0, 0.9417, 0.25], ["Te", "8f", 0, 0.3729, 0.565]], "relaxed_in": "r²SCAN+rVV10", "starting_structure": "a measured one from the Crystallography Open Database"}, "ground_state": {"method": "r²SCAN+rVV10", "program": "our DFT code", "energy_above_hull_meV_per_atom": 0, "magnetic_order_without_4f_moments": "none"}, "notes_on_the_results": {"notes": ["The remaining notes are on the crystal's structure and ground state.", "The ground state's band edges weren't searched for again with spin–orbit coupling, so its gap with that may be too wide."]}, "run_times": {"this_property": ["Our DFT code, r²SCAN+rVV10 single point with Bader charges (12 atoms, 96 k-points): 80 s on 4 vCPUs (AMD EPYC)."]}}